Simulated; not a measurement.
{"property": "capture of carriers at a defect's level", "host": "β-Si₃N₄", "formula": "Si3N4", "space_group": "P6_3/m", "defect": "Ge on a site of Si next to a vacancy of Si", "symbol": "Ge_Si–v_Si", "level": "(0/-1)", "method": "Every value is calculated by DFT, and not measured, in our plane-wave PAW DFT code. Each is under its method's name: the screened hybrid HSE06; DD-r²SCAN, which is r²SCAN with a share of 1/ε∞ = 0.248 of unscreened exact exchange; the middle-range hybrid HISS; or plain r²SCAN, whose gap is too narrow. The cell has 168 sites, on r²SCAN's lattice, with one mean-value k-point and smooth cutoffs centred on 480 eV (HSE06 and HISS) and 510 eV (DD-r²SCAN and r²SCAN). Each charge's start came from a search of many sites, shapes and spins in r²SCAN and HSE06, on an earlier build, or from further HSE06 relaxations that bettered it. HSE06 relaxed those starts. To find two states that a downhill path joins, one charge's structure is then given the other charge and relaxed. Each method relaxed both states at those spins, and followed each along the line through the minima, with closed shells kept unpolarised. Lower electronic states were searched for at both minima's structures, and not at the other points. The points take a looser SCF tolerance than the default, which moved a test's energy by under 0.2 meV. Where the carrier leaves its orbital on the defect, the difference of the two curves is extended as a straight line. Levels have Kumagai and Oba's correction (Phys. Rev. B 89, 195205), and count from that method's own band edges. The ions beyond the cell are added, as a second vibration that a point charge displaces, to the relaxation energies, Huang–Rhys factors, light, barriers and cross-sections. Cross-sections follow Alkauskas, Yan and Van de Walle (Phys. Rev. B 90, 075202), on each method's anharmonic curves. All take HSE06's electron–phonon coupling with the bands within 26 meV of the edge, uncorrected for the cell's charge, and a point charge's Sommerfeld factor at HSE06's harmonic mean mass. That analysis is by our own code. There is no spin–orbit coupling, dispersion term, vibrational entropy or narrowing of the gap by vibrations.", "lab_check": {"result": "This kind missed most of the marks that were set before it was compared with measurements. Only its levels passed. The figures are HSE06's, mostly for Si, Ge and GaN, and no gate oxide or silicon nitride was checked.", "levels": "Passed in HSE06 and DD-r²SCAN, and missed in the other two. 55 of 57 were found, and missed by 0.13 eV on average (10% of the gap), and by up to 0.67. DD-r²SCAN's missed by 0.13, HISS's by 0.18 and r²SCAN's by 0.28. Differences within a host missed by 0.14 eV, which is 90% of their mean size, though those over 0.2 eV had the right sign in 93% of pairs. The only three in oxides (Ga₂O₃ and ZnO) were all about 0.4 eV too shallow (34 to 71% of their depth). HSE06's gaps of GaN and AlN are 8% too narrow, and the other hybrids' 5 to 16% too wide. Oxides' gaps may be further off.", "relaxation_energies": "Missed. 20 were too large by 0.17 eV on average (53% of the measured mean), as an offset and not a factor, and the other hybrids' were larger still. In GaN about 0.07 eV of that comes from how the measured ones are defined. Changes within a host were good to 28%, and those over 0.1 eV had the right sign in 96% of pairs. Ten phonon energies were 37% too low, largely as they leave out the ions beyond the cell.", "light": "Missed. All 16 energies were too low, by 0.45 eV on average (17%; DD-r²SCAN's missed by 12% and HISS's by 11%) and by up to 1.3 in ZnO, though changes over 0.2 eV within a host all had the right sign. Ten widths in GaN were within 11% on average, but their order was unreliable.", "cross_sections": "Missed badly. 30 of 44 got a value. The 16 that release under three times their relaxation energy were off by a median factor of 10, and by up to 10⁵. The other 14 were off by a median factor of about 6,000, and by up to 10¹⁰ or more, nearly all too low, as were all 7 at attractive centres.", "barriers": "Missed. The cross-sections' own had a value for only 11, which missed by 0.02 eV on average, or as much as their size. Of the 16 classical barriers on the curves, 8 were under 0.1 eV, and the rest were 0.12 to 2.3 eV. So a high barrier or a small cross-section here doesn't show that the real capture is slow."}, "known_error": "A random sample, of 69 levels of 25 defects, was repeated in HSE06 in a cell about twice as large, at one k-point. In gaps over 2 eV the levels moved by 0.3% of the gap on average, the relaxation energies by 1.5% of their mean and the barriers by 5% of theirs. In narrower gaps those were 1.3%, 7% and 27%, the last mostly in a few cases. Cross-sections typically moved under twofold, but at worst by over 10⁵ (in Ge). By the later, fuller set of those repeats, about one in nine distances between the minima, and one in seven Huang–Rhys factors, moved by 10% or more. Searching 26 crossings in all coordinates changed their barriers by about 20% of their mean, and lowered 5 by over 0.1 eV. In a small cell, VASP's HSE06 repeated 172 sums of the two relaxation energies to 0.3% of their mean in the wider gaps, and to 0.5% in the narrower. In one more it ended in another electronic state, and was 55% higher. A barrier that rests on an extended curve is rough. Searching 61 defects again, with three times the random moves, found a lower state at 7 of their 183 stable charges (4%).", "definitions": "Q is the mass-weighted distance along the straight line from the higher charge's minimum (x = 0) to the lower's (x = 1). A charge's relaxation energy is its energy at the other's structure above its own minimum. Its phonon energy is from the cell's curvature along Q about that minimum, and its Huang–Rhys factor counts the phonons in its relaxation. A barrier on the curves is the least classical energy at which the two states meet, with the carrier at its band's edge. Tunnelling or a crossing off the line can make a real activation energy far lower, and a repulsive centre's field adds to it. Marcus's is (released − λ)²/4λ, for the mean relaxation energy λ, where the two are within twofold. A capture is inverted if it releases more than the final charge's relaxation energy. Light's energies are vertical ones, between the level and that band's edge. They're given where they lie in the gap and both charges keep the carrier on the defect, and don't show that it glows. A width is at half height, for a Gaussian. It takes one vibration along the line for all those in the cell, and so is narrower than they would give wherever soft and stiff ones both take part. A cross-section is for direct capture by many phonons alone, into one final structure, and is the coefficient over √(3kT/m), with the density-of-states mass. It leaves out capture through excited or hydrogen-like states, other vibrations, Auger capture and light, so a real one can be far larger. The carrier is taken to be in its band, though many oxides trap holes by themselves. A host's atom between the sites, with an empty site beside it, has sometimes just swung aside by about 1 Å, with its bonds whole. A small v is a vacancy.", "notes_with_values_in_HSE06_unless_they_name_another_method": ["Some of these results are doubtful; see the notes after them."], "band_gap_eV": {"HSE06": 5.77, "DD-r²SCAN": 6.95, "HISS": 6.62, "r²SCAN": 4.99}, "level_above_valence_band_eV": {"HSE06": 2.32, "DD-r²SCAN": 2.67, "HISS": 2.67, "r²SCAN": 1.71}, "distance_between_the_minima_u½Å": {"HSE06": 1.3, "DD-r²SCAN": 1.33, "HISS": 1.34, "r²SCAN": 1.26}, "longest_move_of_an_atom_Å": {"HSE06": 0.26, "DD-r²SCAN": 0.26, "HISS": 0.26, "r²SCAN": 0.27}, "part_of_each_relaxation_energy_from_ions_beyond_the_cell_eV": 0.21, "states": [{"charge": 0, "net_spin_μB": 0, "structure_in_HSE06": "One N lies between the sites, with 2 N at 1.30 to 1.35 Å. One Ge lies 0.35 Å from a 4-fold site of Si, with 3 N at 1.88 to 1.89 Å. A 4-fold site of Si is empty, 1.21 Å from the N and 2.76 Å from the Ge. A 3-fold site of N is empty, 2.89 Å from the N and 1.39 Å from the Ge. The two empty sites are 1.73 Å apart. Those two atoms are 3.93 Å apart.", "relaxation_energy_eV": {"HSE06": 1.24, "DD-r²SCAN": 1.33, "HISS": 1.39, "r²SCAN": 1.11}, "phonon_energy_meV": {"HSE06": 72, "DD-r²SCAN": 73, "HISS": 74, "r²SCAN": 72}, "Huang_Rhys_factor": {"HSE06": 16.0, "DD-r²SCAN": 17.0, "HISS": 18.0, "r²SCAN": 14.0}}, {"charge": -1, "net_spin_μB": 1, "structure_in_HSE06": "One N lies between the sites, with 2 N at 1.41 to 1.44 Å. One Ge lies 0.36 Å from a 4-fold site of Si, with 3 N at 1.89 to 1.90 Å. A 4-fold site of Si is empty, 1.46 Å from the N and 2.75 Å from the Ge. A 3-fold site of N is empty, 3.12 Å from the N and 1.38 Å from the Ge. The two empty sites are 1.73 Å apart. Those two atoms are 4.16 Å apart.", "relaxation_energy_eV": {"HSE06": 1.1, "DD-r²SCAN": 1.21, "HISS": 1.26, "r²SCAN": 1.0}, "phonon_energy_meV": {"HSE06": 72, "DD-r²SCAN": 73, "HISS": 75, "r²SCAN": 68}, "Huang_Rhys_factor": {"HSE06": 14.0, "DD-r²SCAN": 15.0, "HISS": 16.0, "r²SCAN": 13.0}}], "electron_capture": {"reaction": "Ge_Si–v_Si(0) + e⁻ → Ge_Si–v_Si(-1)", "centre": "neutral", "energy_released_eV": {"HSE06": 3.45, "DD-r²SCAN": 4.28, "HISS": 3.95, "r²SCAN": 3.28}, "barrier_on_the_curves_eV": {"HSE06": "not found, as the level stops moving", "DD-r²SCAN": "not found, as the level stops moving", "HISS": "not found, as the level stops moving", "r²SCAN": "over 2.5"}, "Marcus's_barrier_eV": {"HSE06": 1.11, "DD-r²SCAN": 1.78, "HISS": 1.3, "r²SCAN": 1.18}, "emitted_light_eV": {"HSE06": 2.35, "DD-r²SCAN": 3.07, "HISS": 2.69, "r²SCAN": 2.29}, "its_width_at_0_K_eV": {"HSE06": 0.63, "DD-r²SCAN": 0.66, "HISS": 0.68, "r²SCAN": 0.61}, "absorbed_light_that_frees_the_carrier_eV": {"HSE06": 4.69, "DD-r²SCAN": 5.61, "HISS": 5.35, "r²SCAN": 4.39}, "direct_multiphonon_cross_section_at_300_K_cm²": {"r²SCAN": 1.2e-24}, "in_HSE06": {"coupling_eV_per_u½Å": 0.054, "coupling_taken_at": "Ge_Si–v_Si(-1)", "Sommerfeld_factor_at_300_K": 1.0}}, "hole_capture": {"reaction": "Ge_Si–v_Si(-1) + h⁺ → Ge_Si–v_Si(0)", "centre": "attractive", "energy_released_eV": {"HSE06": 2.32, "DD-r²SCAN": 2.67, "HISS": 2.67, "r²SCAN": 1.71}, "Marcus's_barrier_eV": {"HSE06": 0.28, "DD-r²SCAN": 0.39, "HISS": 0.34, "r²SCAN": 0.1}, "emitted_light_eV": {"HSE06": 1.08, "DD-r²SCAN": 1.34, "HISS": 1.28, "r²SCAN": 0.6}, "its_width_at_0_K_eV": {"HSE06": 0.73, "DD-r²SCAN": 0.76, "HISS": 0.79}, "absorbed_light_that_frees_the_carrier_eV": {"HSE06": 3.42, "DD-r²SCAN": 3.88, "HISS": 3.93, "r²SCAN": 2.7}, "doubts_on_the_cross_section": "With the coupling at Ge_Si–v_Si(-1) instead, HSE06 gives 2.4e-16 cm². An attractive centre often captures much faster through its hydrogen-like states. A value over 4.2e-14 cm² passes what s-wave scattering allows at 300 K, so it only shows that the capture is very fast.", "direct_multiphonon_cross_section_at_300_K_cm²": {"HSE06": 6.8e-15, "DD-r²SCAN": 1.1e-15, "HISS": 2.6e-15, "r²SCAN": 1e-13}, "its_range_among_the_hybrids_in_decades": 0.8, "in_HSE06": {"coupling_eV_per_u½Å": 0.088, "coupling_taken_at": "Ge_Si–v_Si(0)", "Sommerfeld_factor_at_300_K": 21.0, "coefficient_at_300_K_cm³_per_s": 7.8e-08, "cross_section_cm²": {"150 K": 1.1e-14, "450 K": 7.1e-15}, "its_activation_energy_near_300_K_eV": -0.01}}, "agreement_between_methods": {"the_level_lies": {"in the gap's lower half": "HSE06, DD-r²SCAN, HISS and r²SCAN"}, "the_electron's_capture_is": {"inverted": "HSE06, DD-r²SCAN, HISS and r²SCAN"}, "the_hole's_capture_is": {"inverted": "HSE06, DD-r²SCAN, HISS and r²SCAN"}, "range_of_λ_among_the_hybrids_as_percent_of_its_mean": 12}, "atoms_in_HSE06": {"orbital_that_takes_the_carrier": "By Löwdin's projections at x = 0.5 and one k-point, which can make like atoms differ, it has 50% on N1 (mostly p), 19% on N2 (mostly p), 9% on N3 (mostly p) and 6% on N7 (mostly p), and 1% on the half of the atoms that is furthest from the defect.", "bonds_and_near_distances_that_change_most_Å_from_0_to_-1": ["N2–N1 1.300 → 1.411", "N3–N2 2.307 → 2.413", "N2–Si3 1.877 → 1.789", "N3–N1 1.349 → 1.435", "N2–Si5 1.835 → 1.757", "N3–Si4 1.879 → 1.805", "Si2–N3 1.777 → 1.741", "N3–N7 3.024 → 3.055"], "columns": "atom | place at x = 0, in Å from the defect's middle | move to x = 1, in Å | moments at x = 0 and 1, in μB | Bader charges likewise", "nearest_atoms": ["N1 | 0.28 -1.95 0.26 | 0.08 -0.22 0.10 | 0.00 0.59 | 0.07 -0.09", "Ge1 | -0.72 1.83 -0.10 | 0.00 -0.02 0.00 | 0.00 0.00 | 1.51 1.52", "N2 | -0.40 -1.60 1.31 | -0.05 0.05 0.01 | 0.00 0.14 | -1.24 -1.54", "N3 | 1.56 -1.58 0.10 | 0.05 0.05 -0.03 | 0.00 0.07 | -1.37 -1.58", "Si1 | 1.83 1.64 -0.08 | 0.00 -0.02 0.00 | 0.00 0.00 | 2.60 2.60", "N4 | -1.02 2.93 -1.59 | 0.01 0.00 0.00 | 0.00 0.00 | -2.17 -2.18", "N5 | -1.01 2.92 1.42 | 0.00 0.00 0.00 | 0.00 0.00 | -2.18 -2.18", "N6 | -2.37 0.90 -0.07 | -0.01 0.02 0.00 | 0.00 0.00 | -2.15 -2.15", "N7 | -0.86 -1.19 -1.66 | -0.01 0.01 -0.01 | 0.00 0.03 | -2.22 -2.29", "Si2 | 2.61 -1.97 1.49 | -0.01 0.00 -0.05 | 0.00 0.03 | 3.19 3.18", "Si3 | -2.10 -2.40 1.32 | 0.05 0.04 0.01 | 0.00 0.02 | 3.16 3.17", "Si4 | 2.44 -1.97 -1.51 | -0.01 0.02 0.03 | 0.00 0.02 | 3.16 3.16", "Si5 | 0.22 -0.81 2.84 | -0.03 -0.03 -0.05 | 0.00 0.03 | 3.17 3.17"]}, "curves_in_HSE06": {"columns": "x | Q in u½Å | the cell's energy in eV above its own minimum, of Ge_Si–v_Si(0) | of Ge_Si–v_Si(-1). Brackets mark a point that the curve leaves out, as one charge's electrons are changing their state there or before it, and a dash one that wasn't obtained.", "points": ["-1.60 | -2.07 | 2.603 | (4.444)", "-1.17 | -1.52 | 1.399 | 3.299", "-0.76 | -0.99 | 0.596 | 2.357", "-0.36 | -0.47 | 0.138 | 1.547", "0.00 | 0.00 | 0.000 | 0.898", "0.25 | 0.32 | 0.066 | 0.529", "0.50 | 0.65 | 0.263 | 0.245", "0.75 | 0.97 | 0.589 | 0.063", "1.00 | 1.30 | 1.035 | 0.000", "1.37 | 1.78 | 1.896 | 0.148", "1.75 | 2.27 | 2.930 | 0.600", "2.15 | 2.79 | (4.091) | 1.388", "2.59 | 3.36 | – | 2.574"]}, "host_crystal": {"primitive_cell_Å": ["0.0000 0.0000 -2.9061", "3.8027 -6.5865 0.0000", "-7.6055 0.0000 0.0000"], "supercell_matrix": [[0, 2, 1], [0, 1, -1], [-4, -1, 0]], "nearest_image_Å": 13.2, "means_over_directions_in_r²SCAN": {"optical_permittivity": 4.02, "static_permittivity": 7.75, "mean_longitudinal_optical_phonon_meV": 130}, "masses_of_one_band_and_valley_in_HSE06": {"electron": {"density_of_states": 0.71, "harmonic_mean": 0.47}, "hole": {"density_of_states": 1.0, "harmonic_mean": 0.96}}}, "notes_on_the_results": {"notes_with_values_in_HSE06_unless_they_name_another_method": ["In r²SCAN the search's lowest Ge_Si–v_Si(0) had a net spin of 2 μB, but that method's values here are at HSE06's spin.", "This Ge_Si–v_Si(-1) lies 0.08 eV above the lowest that was found at that charge, and so is metastable. The level between the two charges' lowest states is at 2.23 eV from the valence band's edge.", "Ge_Si–v_Si(-1) is never the lowest charge (a negative U), by at least 0.32 eV: 0 and -2 are equal at 1.92 eV from the valence band's edge.", "In HSE06, DD-r²SCAN and HISS the level stops moving along the line before it reaches the conduction band. An excited state, which an extended curve may follow, or other motions could still take it there, so this doesn't show that electrons are captured slowly.", "In r²SCAN the bound on the electron's barrier holds only on this straight line. Two parabolas with the mean relaxation energy would cross at under half that height, so a bent path may be far lower."]}, "run_times": ["HSE06 relaxation and search for lower electronic states in our DFT code, 4 runs (167 atoms): 21 to 62 s each on one H100.", "HSE06 in our DFT code: both charges' relaxations, the points of both curves, and the searches for lower electronic states (167 atoms): 148 s on one H100.", "HSE06 relaxation of the perfect supercell, and band edges in the primitive cell, in our DFT code (168 atoms): 27 s on one H200.", "HSE06 electron–phonon couplings with the band edges in our DFT code (167 atoms): 96 s on one H100.", "DD-r²SCAN in our DFT code: both charges' relaxations, the points of both curves, and the searches for lower electronic states (167 atoms): 176 s on one H100.", "DD-r²SCAN relaxation of the perfect supercell, and band edges in the primitive cell, in our DFT code (168 atoms): 17 s on one H200.", "HISS in our DFT code: both charges' relaxations, the points of both curves, and the searches for lower electronic states (167 atoms): 212 s on one H100.", "HISS relaxation of the perfect supercell, and band edges in the primitive cell, in our DFT code (168 atoms): 37 s on one H200.", "r²SCAN in our DFT code: both charges' relaxations, the points of both curves, and the searches for lower electronic states (167 atoms): 571 s on 32 vCPUs (AMD EPYC 9755).", "r²SCAN relaxation of the perfect supercell, and band edges in the primitive cell, in our DFT code (168 atoms): 12 s on 32 vCPUs (AMD EPYC)."]}